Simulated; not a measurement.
{"formula": "LaSbS2Br2", "space_group": "P2_1/c", "property": "relaxed structure and ground state", "method": {"name": "r²SCAN+D3", "program": "dft", "in_general": "The crystal is relaxed with density functional theory in a plane-wave PAW code, using r²SCAN+D3, with spin. That is r²SCAN, a meta-GGA functional, with the D3(BJ) correction for dispersion forces. DFT starts from a learned potential's guess (PET-MAD or PET-OMat) where that lies near the starting structure, and from the starting structure too where the guess goes far. A few collinear magnetic orders are tried wherever a moment survives, and the relaxation keeps the starting symmetry unless such an order lowers it. All this is at 0 K, for perfectly ordered crystals, without zero-point energy, spin–orbit coupling or a Hubbard U. D3 adds an attraction between pairs of atoms, whose strength goes by their elements and their numbers of neighbours. It is used with Becke–Johnson damping and without its three-body term. D4 has one, but its pair terms differ too, since they depend on charges and have other fitted numbers. In the binding between layers, chains or molecules, that difference outweighed the triples in about half of 38 crystals that we compared. For some elements the pairs' strength can change abruptly with the number of neighbours, which put steps of up to 75 meV per atom in the energies of their measured crystals as we scaled the cells. Such steps turned up with Cr, Mn, Fe, Co, Ni, Ge, Mo, Tc, Ru, Pd, In, Sn, W, Re, Tl and Pb, though seldom with some of them."}, "structure": {"cell": {"a": 8.791, "b": 9.237, "c": 17.263, "beta": 104.41}, "sites": [["La", "4e", 0.1127, 0.1309, 0.2358], ["La", "4e", 0.3774, 0.6241, 0.2558], ["Sb", "4e", 0.2274, 0.659, 0.9459], ["Sb", "4e", 0.2325, 0.0458, 0.9565], ["S", "4e", 0.0285, 0.6498, 0.4488], ["S", "4e", 0.1611, 0.6698, 0.8017], ["S", "4e", 0.1643, 0.0698, 0.812], ["S", "4e", 0.426, 0.6481, 0.4483], ["Br", "4e", 0.0536, 0.6175, 0.1263], ["Br", "4e", 0.3376, 0.5661, 0.6576], ["Br", "4e", 0.342, 0.18, 0.665], ["Br", "4e", 0.4225, 0.121, 0.3684]], "relaxed_in": "r²SCAN+D3", "starting_structure": "a measured one from the Crystallography Open Database", "before_relaxation": {"space_group": "P2_1/c", "cell": {"a": 8.785, "b": 9.236, "c": 17.372, "beta": 104.09}, "sites": [["La", "4e", 0.1139, 0.1351, 0.2366], ["La", "4e", 0.3776, 0.6301, 0.2555], ["Sb", "4e", 0.2269, 0.6602, 0.946], ["Sb", "4e", 0.2304, 0.0446, 0.9536], ["S", "4e", 0.027, 0.6493, 0.4481], ["S", "4e", 0.1606, 0.666, 0.804], ["S", "4e", 0.1632, 0.0655, 0.8117], ["S", "4e", 0.4266, 0.6484, 0.448], ["Br", "4e", 0.0549, 0.6247, 0.1274], ["Br", "4e", 0.3385, 0.5607, 0.6593], ["Br", "4e", 0.3421, 0.1756, 0.6652], ["Br", "4e", 0.4224, 0.1276, 0.3679]]}}, "values": {"volume_Å3_per_atom": 28.29, "density_g_per_cm3": 4.74, "formation_energy_eV_per_atom": -1.532, "band_gap_eV": 2.48, "least_direct_gap_eV": 2.52, "magnetic_order": "none"}, "measured": ["Measured at an unlisted temperature: a = 8.785 Å, b = 9.236 Å, c = 17.372 Å and β = 104.09° (Gout et al., Journal of Solid State Chemistry 158, 218, 2001; COD 1526152). The relaxed volume is 0.7% smaller. In the measured cell, the relaxed fractional coordinates put every atom within 0.07 Å of its measured place."], "notes_on_the_results": {"notes": ["Relaxed LaSbS₂Br₂: space group P2_1/c, 48 atoms in the primitive cell, 28.29 Å³ per atom, 4.74 g/cm³", "Neighbours: La1 has 5 S at 2.97 to 3.12 Å and 4 Br (2 at 3.09, 1 at 3.13 and 1 at 3.22 Å). La2 has 3 S (1 at 2.93, 1 at 2.94 and 1 at 3.25 Å) and 6 Br at 3.09 to 3.30 Å [LaS₃Br₆ tricapped trigonal prism]. Sb1 has 3 S (1 at 2.41, 1 at 2.49 and 1 at 2.50 Å) [SbS₃ trigonal pyramid]. Sb2 has 5 S (3 at 2.43 to 2.53 and 2 at 3.19 to 3.27 Å) [SbS₃ trigonal pyramid]. S1 has 3 Sb (1 at 2.50, 1 at 2.53 and 1 at 3.27 Å, the nearest two 91° apart) and 1 La at 3.12 Å. S2 and S3 have 1 Sb at 2.41 to 2.43 Å and 3 La at 2.93 to 3.05 Å. S4 has 3 Sb (1 at 2.49, 1 at 2.50 and 1 at 3.19 Å, the nearest two 92° apart) and 1 La at 3.25 Å. Br1 and Br4 have 2 La at 3.09 to 3.15 Å (88 to 92° apart). Br2 has 3 La (1 at 3.12, 1 at 3.22 and 1 at 3.30 Å). Br3 has 3 La (1 at 3.09, 1 at 3.13 and 1 at 3.19 Å). The shortest Sb–Br distance is 3.52 Å and Sb–Sb 3.58 Å.", "The strongest bonds, judged by their lengths, form layers, and the shortest contact between those is Sb–S at 3.19 Å.", "Formation energy: −1.532 eV per atom, from double hcp La (space group P6_3/mmc), rhombohedral Sb (space group R-3m), orthorhombic S₈ (space group Fddd) and solid Br₂ (space group Cmce).", "Magnetism: no moments survive from a start with parallel spins.", "Band gap (r²SCAN+D3): 2.48 eV, indirect, from a point near k = (0.47, 0.21, 0.14) to a point near k = (0.27, 0, −0.56). At their nearest, the two edges' k-points lie 0.22 Å⁻¹ apart. The least direct gap is 2.52 eV, at a point near k = (0.39, 0, −0.61). Here k is in the reciprocal axes of the conventional cell."]}, "run_times": {"this_calculation": ["The learned potential PET-MAD, first guess at the structure, which DFT may not use (48 atoms): 16 s on 4 vCPUs (AMD EPYC).", "r²SCAN+D3 single point (48 atoms, 12 k-points, spin-polarised): 32 s on 16 vCPUs (AMD EPYC).", "r²SCAN+D3 relaxation, 2 runs (48 atoms): 40 s (12 k-points, 8 steps) and 49 s (36 k-points, 2 steps) on 16 vCPUs.", "r²SCAN+D3 single point with band energies, 2 runs (48 atoms, 12 k-points): 43 s (bands at 37 k-points) and 48 s (bands at 38 k-points) on 16 vCPUs.", "s-dftd3, D3 dispersion energies at several volumes (48 atoms): 1 s on 4 vCPUs (Intel Xeon).", "Together these used 58 vCPU-minutes."]}}